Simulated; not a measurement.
{"formula": "Ag5ClF4", "space_group": "I4/m", "property": "effective masses", "method": {"name": "r²SCAN without spin–orbit coupling or phonons, as the bare bands' conductivity masses, averaged over each edge's carriers at 300 K", "program": "The DFT code and BoltzTraP2 26.3.1"}, "notes": ["A carrier's mass is the harmonic mean over directions.", "The distance to the next band is the least at one k-point, among the states within 0.1 eV of the edge.", "Coordinates of k are in the reciprocal axes of the conventional cell.", "The remaining notes are on the crystal's structure and ground state.", "r²SCAN puts Cu's and Ag's filled d levels too high, so such a compound's gap is typically 1 to 2 eV too narrow, and can close."], "caution": "Some of these results are doubtful; see the notes after them.", "structure": {"cell": {"a": 7.919, "c": 5.074}, "sites": [["Ag", "2a", 0, 0, 0], ["Ag", "8h", 0.1745, 0.3914, 0], ["Cl", "2b", 0, 0, 0.5], ["F", "8h", 0.1102, 0.6991, 0]], "relaxed_in": "r²SCAN", "starting_structure": "a calculated one from the Alexandria database"}, "values": {"electron_mass_mₑ": 0.39, "electron_density_of_states_mass_mₑ": 0.39, "effective_density_of_conduction_states_at_300_K_per_cm3": 6e+18, "conduction_bottom_at": "Γ", "distance_to_the_next_conduction_band_eV": 4.57, "hole_mass_mₑ": 2.0, "hole_masses_by_direction_mₑ": {"in the ab plane": 1.9, "along c": 2.2}, "hole_density_of_states_mass_mₑ": 5.7, "effective_density_of_valence_states_at_300_K_per_cm3": 3.4e+20, "valence_top_at": "zone-boundary point k = (0.5, 0, 0.5)", "distance_to_the_next_valence_band_eV": 0.02}, "ground_state": {"method": "r²SCAN", "program": "dft", "energy_above_hull_meV_per_atom": 7, "magnetic_order": "none"}, "notes_on_the_results": {"notes": ["The gap of these bands, 0.37 eV, is well under HSE06's with spin–orbit coupling, 1.51, so their edges may be other states than the real ones, or have other shapes."], "on_the_method": {"known_error": "These bands' gap is far from HSE06's, which our tests don't cover, and a light band's mass can then be off by a factor of two or more."}}, "run_times": {"this_property": ["r²SCAN single point with band energies, 2 runs (10 atoms, 160 k-points): 11 s (bands at 50 k-points) and 12 s (bands at 54 k-points) on 4 vCPUs (AMD EPYC).", "r²SCAN single point with band energies, 4 runs (10 atoms, 160 k-points): from 9 s (bands at 291 k-points) to 13 s (bands at 320 k-points) on 16 vCPUs (AMD EPYC), summing to 43 s.", "BoltzTraP2, band interpolation and Boltzmann transport (10 atoms, 5 bands, 618 irreducible k-points): 23 s on 4 vCPUs (Intel Xeon).", "Together these used 15 vCPU-minutes."]}}